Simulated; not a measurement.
{"formula": "CsAcHgSe3", "space_group": "Cmcm", "property": "relaxed structure and formation energy", "method": {"name": "r²SCAN+rVV10", "program": "dft", "known_error": "On compounds with a large volume per atom in our tests, it missed measured formation enthalpies by 0.06 eV per atom and volumes by 1.7% on average."}, "notes": ["A learned potential took the relaxation's first steps, and DFT finished it. No distortion of lower symmetry was looked for, except any that an order of spins or orbitals brings, so the crystal may be unstable against one.", "The values with spin–orbit coupling rest on a further run, with no atom moved. All the others leave it out.", "The hull is built from a list of measured and predicted phases of these elements, in the same method. Most of those were relaxed by a learned potential and then loosely by DFT, which in a few left the potential's cell as it was.", "A label such as Se1 counts that element's sites, in the structure's order.", "Our list of phases has no other structure of this formula, so none was compared.", "Actinium has no stable isotope, so this crystal is radioactive.", "The gap in r²SCAN+rVV10 is typically 20 to 30% too narrow, by our tests.", "With spin–orbit coupling a gap in r²SCAN+rVV10 is usually too narrow, so it needn't be nearer the real one than the gap without."], "structure": {"cell": {"a": 4.535, "b": 15.57, "c": 11.778}, "sites": [["Cs", "4c", 0, 0.2585, 0.25], ["Hg", "4c", 0, 0.5473, 0.25], ["Ac", "4a", 0, 0, 0], ["Se", "4c", 0, 0.939, 0.25], ["Se", "8f", 0, 0.3692, 0.5572]], "relaxed_in": "r²SCAN+rVV10", "before_relaxation": {"source": "a guess, made by putting other elements into another crystal's structure, and relaxing or resizing it with learned potentials", "space_group": "Cmcm", "cell": {"a": 4.541, "b": 16.127, "c": 11.857}, "sites": [["Cs", "4c", 0, 0.2523, 0.25], ["Hg", "4c", 0, 0.5371, 0.25], ["Ac", "4a", 0, 0, 0], ["Se", "4c", 0, 0.9353, 0.25], ["Se", "8f", 0, 0.3739, 0.5624]]}}, "values": {"formation_energy_eV_per_atom": -1.514, "energy_above_hull_meV_per_atom": 0, "cohesive_energy_eV_per_atom": 3.76, "band_gap_eV": 1.75, "gap_is_direct": true, "least_direct_gap_eV": 1.75, "density_g_per_cm3": 6.37, "volume_Å3_per_atom": 34.65, "magnetic_order": "none", "formation_energy_with_spin_orbit_eV_per_atom": -1.52, "band_gap_with_spin_orbit_eV": 1.61, "least_direct_gap_with_spin_orbit_eV": 1.61, "dimensions_of_bonding": 3, "is_polar": false, "nearest_neighbours_Å": {"Hg–Se": 2.62, "Ac–Se": 3.09, "Cs–Se": 3.61}, "neighbours": {"Cs": "8 Se (2 at 3.61, 4 at 3.78 and 2 at 4.01 Å) and 2 Hg at 3.99 Å", "Hg": "4 Se (2 at 2.62 and 2 at 2.83 Å) [HgSe₄ tetrahedron, angles 107 to 120°]", "Ac": "6 Se (2 at 3.09 and 4 at 3.12 Å) [AcSe₆ octahedron, angles 87 to 93°]", "Se1": "2 Hg at 2.83 Å, 2 Ac at 3.09 Å and 2 Cs at 3.61 Å", "Se2": "1 Hg at 2.62 Å, 2 Ac at 3.12 Å and 3 Cs (2 at 3.78 and 1 at 4.01 Å)"}, "shortest_distances_of_other_pairs_Å": {"Hg–Ac": 3.79}, "lowest_mixture_of_other_formulas": [{"formula": "Cs2Hg3Se4", "space_group": "Ibam", "share_of_atoms": 0.5, "formation_energy_eV_per_atom": -0.754, "structure_is_from": "the Materials Project"}, {"formula": "Ac2Se3", "space_group": "Pnma", "share_of_atoms": 0.278, "formation_energy_eV_per_atom": -2.384, "structure_is_by_analogy": true}, {"formula": "CsAcSe2", "space_group": "R-3m", "share_of_atoms": 0.222, "formation_energy_eV_per_atom": -2.103, "structure_is_from": "Alexandria"}], "energy_above_that_mixture_meV_per_atom": -8}, "notes_on_the_results": {"notes": ["Through its 4 Se, Hg shares edges with 4 Ac, and corners with 2 Hg (Hg–Se–Hg 107°). Through its 6 Se, Ac shares edges with 4 Hg and 2 Ac, and corners with 2 Ac (Ac–Se–Ac 144°). That count leaves out Cs.", "The formation energy is relative to bcc Cs, solid Hg, fcc Ac and trigonal Se.", "No moments survive from a start with parallel spins.", "The band gap is direct, at Γ."]}, "run_times": {"relaxation_and_ground_state": ["The learned potential PET-MAD, first guess at the structure, which DFT may not use (12 atoms): 13 s on 4 vCPUs (AMD EPYC).", "r²SCAN+rVV10 single point, 3 runs (12 atoms): from 41 s (20 k-points) to 59 s (120 k-points) on 4 vCPUs, summing to 2.6 min.", "r²SCAN+rVV10 relaxation (12 atoms, 24 k-points, 12 steps): 6.5 min on 4 vCPUs (Intel Xeon).", "r²SCAN+rVV10 single point with band energies (12 atoms, 24 k-points, bands at 49 k-points): 11 s on 16 vCPUs (AMD EPYC).", "r²SCAN+rVV10 single point with band energies (12 atoms, 24 k-points, bands at 10 k-points): 47 s on 4 vCPUs (Intel Xeon).", "r²SCAN+rVV10+SOC single point with band energies, 2 runs (12 atoms, 20 k-points): 2.0 min (bands at 9 k-points) and 5.8 min (with a search for the band edges over many further k-points) on 16 vCPUs.", "Together these used 2.8 vCPU-hours."]}}